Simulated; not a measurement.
{"formula": "Cs3AcNp2O9", "space_group": "P-3m1", "property": "effective masses", "method": {"name": "r²SCAN without spin–orbit coupling or phonons, as the bare bands' conductivity masses, averaged over each edge's carriers at 300 K", "program": "The DFT code and BoltzTraP2 26.3.1"}, "notes": ["A carrier's mass is the harmonic mean over directions.", "The distance to the next band is the least at one k-point, among the states within 0.1 eV of the edge.", "The moments are held in their order, which a real crystal may have lost at 300 K. Another order, even of nearly the same energy, can halve or double a heavy mass.", "Values are capped at 50 mₑ. A heavier mass is only rough, and the interpolation's noise can make it far too light.", "In reality an actinide's 5f bands are much changed by spin–orbit coupling and by correlation, which are left out, so the figures for any edge that is made of them are only a rough guide.", "The remaining notes are on the crystal's structure and ground state.", "A partly filled 5f shell has several states in r²SCAN, and a calculation can end in one that is up to 0.1 eV per atom above the lowest, with another gap and another ranking of the magnetic orders.", "The ground state's moments on neptunium are the spins alone, without the orbital moments that spin–orbit coupling brings. The real moments on neptunium, and their order, may be quite different, or they may vanish.", "r²SCAN puts the filled 5f levels of neptunium too high and the empty ones too low, so the real gap may be much wider than r²SCAN's, as it was by 1.5 to 2 eV in our tests of three dioxides.", "With spin–orbit coupling a gap in r²SCAN is usually too narrow, so it needn't be nearer the real one than the gap without.", "r²SCAN can choose the wrong magnetic order, or give one to a crystal that really has none."], "caution": "Some of these results are doubtful; see the notes after them.", "structure": {"cell": {"a": 6.327, "c": 7.766}, "sites": [["Cs", "1a", 0, 0, 0], ["Cs", "2d", "1/3", "2/3", 0.3357], ["Ac", "1b", 0, 0, 0.5], ["Np", "2d", "1/3", "2/3", 0.8453], ["O", "3e", 0.5, 0, 0], ["O", "6i", 0.1844, 0.8156, 0.6932]], "relaxed_in": "r²SCAN", "starting_structure": "a calculated one from the Alexandria database"}, "values": {"electron_mass_mₑ": 7.1, "electron_masses_by_direction_mₑ": {"in the ab plane": 5.0, "along c": 49}, "electron_density_of_states_mass_mₑ": 9.7, "effective_density_of_conduction_states_at_300_K_per_cm3": 7.6e+20, "conduction_bottom_at": "Γ", "distance_to_the_next_conduction_band_of_its_spin_eV": 0.0, "hole_mass_mₑ": "over 50", "hole_masses_by_direction_mₑ": {"in the ab plane": "over 50", "along c": "over 50"}, "hole_density_of_states_mass_mₑ": 33, "effective_density_of_valence_states_at_300_K_per_cm3": 4.8e+21, "valence_top_at": "K", "distance_to_the_next_valence_band_of_its_spin_eV": 0.26}, "ground_state": {"method": "r²SCAN", "program": "dft", "energy_above_hull_meV_per_atom": 41, "magnetic_order": "antiferromagnetic"}, "notes_on_the_results": {"notes": ["Two bands of one spin meet at the conduction bottom, to within 5 meV.", "Holes, whose edge lies at K: 1500 mₑ in the ab plane and 130 along c, with a harmonic mean of 340. Their density-of-states mass, with all bands and valleys, is 33.4 mₑ. At the edge's own wavevector, the next band of its spin lies 0.53 eV lower. Among the states within 0.1 eV of the edge, that vertical distance falls to about 0.26 eV.", "HSE06 puts the valence top at Γ, so the holes' masses may differ from these.", "The gap of these bands, 2.03 eV, is well under HSE06's, 3.46, so their edges may be other states than the real ones, or have other shapes."], "on_the_method": {"known_error": "We have no test on magnets or on bands as narrow as its electrons' and holes', whose masses depend strongly on the functional, and whose real carriers often hop as small polarons."}}, "run_times": {"this_property": ["r²SCAN single point with band energies, 4 runs (15 atoms, 144 k-points, spin-polarised): from 48 s (bands at 31 k-points) to 2.6 min (bands at 320 k-points) on 16 vCPUs (Intel Xeon), summing to 7.0 min.", "BoltzTraP2, band interpolation and Boltzmann transport (15 atoms, 20 bands, 72 irreducible k-points): 6 s on 4 vCPUs (AMD EPYC).", "Together these used 1.9 vCPU-hours."]}}